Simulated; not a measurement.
{"formula": "BaSr2MoN4", "space_group": "Pmn2_1", "property": "electronic permittivity and Born charges", "method": {"name": "HSE06 perturbation theory, with the ions held, on the structure from r²SCAN", "program": "dft", "known_error": "In our tests of HSE06 on 19 crystals without moments, the electronic permittivity was typically 2% from the measured one, and at worst 35% too low."}, "notes": ["The indices and the reflectance, at normal incidence, hold well below the gap and above the vibrations, and the polarisability is by Clausius and Mossotti's relation. A single permittivity is a mean over directions, and the single index and the reflectance follow from the mean electronic permittivity. The principal indices are listed lowest first, and the birefringence is their spread.", "Tensors have x along a and y in the plane of a and b, and a Born tensor is that of the atom at its site's listed position, with a row for each direction of the field. An element's sites are numbered in the structure's order.", "The structure's stability wasn't tested in HSE06.", "The remaining notes are on the crystal's structure and ground state.", "The gap in r²SCAN is typically 20 to 30% too narrow, by our tests."], "structure": {"cell": {"a": 8.164, "b": 6.76, "c": 5.87}, "sites": [["Ba", "2a", 0, 0.1466, 0], ["Sr", "4b", 0.2439, 0.3244, 0.4931], ["Mo", "2a", 0, 0.8122, 0.4666], ["N", "2a", 0, 0.0862, 0.5237], ["N", "2a", 0, 0.7944, 0.1519], ["N", "4b", 0.1937, 0.6887, 0.5668]], "relaxed_in": "r²SCAN", "starting_structure": "a calculated one from the Alexandria database"}, "values": {"electronic_permittivity": 4.72, "refractive_index": 2.17, "principal_refractive_indices": [2.144, 2.182, 2.192], "birefringence": 0.048, "reflectance_below_the_gap": 0.137, "electronic_polarisability_Å3_per_formula_unit": 21.4, "electronic_permittivity_tensor": [[4.81, 0, 0], [0, 4.6, 0], [0, 0, 4.76]], "born_charges_e": [{"site": "Ba", "mean": 2.62, "tensor": [[2.9, 0, 0], [0, 2.25, -0.13], [0, -0.6, 2.71]]}, {"site": "Sr", "mean": 2.4, "tensor": [[2.23, -0.34, -0.04], [0.12, 2.54, 0.03], [0.39, -0.14, 2.41]]}, {"site": "Mo", "mean": 3.4, "tensor": [[3.93, 0, 0], [0, 3.0, -0.26], [0, -0.09, 3.27]]}, {"site": "N1", "mean": -2.54, "tensor": [[-1.54, 0, 0], [0, -4.05, -0.41], [0, -0.73, -2.03]]}, {"site": "N2", "mean": -2.69, "tensor": [[-1.71, 0, 0], [0, -1.62, 0.02], [0, 0.07, -4.74]]}, {"site": "N3", "mean": -2.79, "tensor": [[-4.02, 1.23, -0.85], [0.97, -2.33, 0.36], [-1.01, 0.49, -2.02]]}]}, "ground_state": {"method": "r²SCAN", "program": "dft", "energy_above_hull_meV_per_atom": 80, "magnetic_order": "none"}, "run_times": {"this_property": ["HSE06 single point (16 atoms, 3×3×3 k-mesh): 28 s on 16 vCPUs (Intel Xeon).", "HSE06 DFPT permittivity and Born charges with their ground state (16 atoms, 3×3×3 k-mesh, further k-points of its own for the field's response): 73 s on 32 vCPUs (Intel Xeon).", "Together these used 46 vCPU-minutes."]}}